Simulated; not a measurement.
{"formula": "Bi2Te3", "space_group": "R-3m", "property": "a dopant's or impurity's charge states, levels and formation energy", "of": {"defect": "interstitial Ni"}, "series": ["Guests between the atoms in Bi2Te3 (R-3m)", "Ni between the atoms in different crystals"], "results": {"r²SCAN+rVV10": {"method": {"name": "r²SCAN+rVV10 supercell at one k-point, searched from several starting structures in PBEsol, corrected for its size, and set against HSE06's band edges, with the energies of the states that are stable or nearly so from a larger supercell of 95 atoms at four k-points", "program": "VASP 6.6.1 for the supercells and the alignment of the band edges, and our DFT code for the host's permittivities, gap in HSE06 and competing phases, with our own scripts for the search, the relaxations and the size correction", "known_error": "As it's run here, against 10 measured levels of interstitials (all in Si or Ge), this method was 0.08 eV off on average, or 7% of the gap (18% at worst), where guessing mid-gap is 27% off. Any that it didn't find in the gap (2) count as at its edge. That passed our mark. For impurities of all sorts it missed our pass mark in Ge, since it lacked over a fifth of the levels and it often mistook the change from one guest to another: 29 levels were 24% of the gap off on average, and mostly too high. The tests of the method as it's run here weren't blind: the calculation, and our rules for which values count, were refined after results on those cases had been seen, though nothing was fitted to them. Formation energies were checked only for 8 interstitial 3d metals in Si, and were 0.43 eV (16%) from measured ones on average, and mostly too low.", "formation_energies": "They are VASP's, all lowered by 0.01 eV, which is our DFT code's difference from it on single points at a charge of +1, each with its own elements. That is because VASP's PAW files here are lighter."}, "values": {"host_band_gap_in_HSE06_eV": 0.84, "stable_charges": [2, 1, 0], "transition_levels": [{"charges": "+2/+1", "above_valence_band_eV": 0.21, "below_conduction_band_eV": 0.64}, {"charges": "+1/0", "above_valence_band_eV": 0.45, "below_conduction_band_eV": 0.4}], "formation_energy_with_fermi_level_at_valence_band_top_eV": {"+2": 0.3, "+1": 0.51, "0": 0.96, "-1": 2.2}, "formation_energy_with_fermi_level_in_mid_gap_eV": 0.93, "growth_for_these_energies": {"favours_the_defect": "most", "chemical_potentials_from_elements_at_0_K_eV": {"Ni": -0.04}, "in_equilibrium_with": ["solid BiNiTe from OQMD", "solid BiNi₂Te₃ (structure by analogy)"]}, "unpaired_electrons": {"+2": 2, "+1": 1, "0": 0}, "capture_of_a_carrier": {"check_of_the_relaxation_energy": {"method": "r²SCAN+rVV10 in VASP, on its own structures, corrected for each cell's size", "in_the_first_supercell_at_one_k_point_eV": 0.26, "in_95_atoms_with_four_k_points_eV": 0.23}, "charge_before": 0, "captures": "hole", "zero_phonon_line_eV": 0.44, "relaxation_energy_eV": 0.26, "mean_phonon_energy_meV": 9, "huang_rhys_factor": 28.8, "classical_barrier_to_nonradiative_capture_eV": 0.03, "emission_peak_if_radiative_eV": null, "emission_width_at_300_K_eV": null}}, "bader_charges": {"method": "Bader's partition of r²SCAN+rVV10's density in our DFT code, on VASP's structures and spins, in units of e. They are usually much smaller than formal charges.", "by_the_cell's_charge": {"+2": {"guest": 0.3, "nearest_neighbours": [{"element": "Te", "count": 4, "mean_charge": -0.39, "in_the_perfect_crystal": -0.42}]}, "+1": {"guest": 0.17, "nearest_neighbours": [{"element": "Te", "count": 4, "mean_charge": -0.39, "in_the_perfect_crystal": -0.42}]}, "0": {"guest": 0.0, "nearest_neighbours": [{"element": "Bi", "count": 1, "mean_charge": 0.68, "in_the_perfect_crystal": 0.75}, {"element": "Te", "count": 4, "mean_charge": -0.37, "in_the_perfect_crystal": -0.42}]}}}, "second_code": {"method": "Our DFT code repeated the stable states in r²SCAN+rVV10 as single points on VASP's structures and spins, with its own PAW files and its own energies of the elements. It then searched each for a lower electronic state, with the spin free and the atoms held. The structures, the band edges, any change in a larger supercell and any hydrogen-like estimate are taken from the first calculation, so those aren't checked.", "levels_above_valence_band": {"(+2/+1)": {"VASP_eV": 0.21, "dft_eV": 0.23, "difference_as_percent_of_the_gap": 2.3}, "(+1/0)": {"VASP_eV": 0.45, "dft_eV": 0.47, "difference_as_percent_of_the_gap": 3.4}}, "formation_energy_from_the_elements_in_mid_gap": {"VASP_eV": 0.9, "dft_eV": 0.89, "difference_as_percent": -0.7}, "search_by_charge": {"+2": "It found no state more than 0.05 eV lower.", "+1": "It found no state more than 0.05 eV lower.", "0": "It found no state more than 0.05 eV lower."}}, "g0w0": {"method": "Our DFT code ran G₀W₀ from r²SCAN, without spin–orbit coupling, on the host's own cell, with a k-mesh of 7×7×3, and on the defect's closed shells, with the supercell's 50 sites and one k-point. A closed shell's quasiparticle gives the level with the atoms held, and our own code corrects that for the cell's size, taking its charge as a point. VASP's energy of the relaxation that follows is added where an electron leaves, and subtracted where one arrives. A level that takes several electrons at once is the mean of its steps. These levels weren't converged in the cell's size or checked against measurements, and a d or f level can depend strongly on the functional from which G₀W₀ starts.", "host's_gap_eV": 0.81, "levels": {"(+1/0)": {"r²SCAN+rVV10's_level_as_percent_of_HSE06's_gap": 53, "G₀W₀'s_level_above_its_valence_band_eV": 0.5, "as_percent_of_its_gap": 62, "steps": [{"from_charge": 0, "to_charge": 1, "G₀W₀'s_level_with_the_atoms_held_eV": 0.21, "r²SCAN+rVV10's_relaxation_energy_eV": 0.26, "change_in_a_larger_supercell_eV": 0.03}]}}}}, "HSE06": {"method": {"name": "HSE06 supercell at one k-point, with the atoms relaxed from where r²SCAN+rVV10 left them after a search in PBEsol, and corrected for its size, with r²SCAN+rVV10's changes of energy in a larger supercell of 95 atoms at four k-points", "program": "Our DFT code, after the semilocal runs in VASP 6.6.1, with our own scripts for the search, the relaxations and the size correction", "known_error": "As it's run here, against 9 measured levels of interstitials (all in Si or Ge), this method was 0.13 eV off on average, or 12% of the gap (28% at worst), where guessing mid-gap is 26% off. Any that it didn't find in the gap (2) count as at its edge. That missed our pass mark, since it lacked over a fifth of the levels. It gave no value for 1 more. For impurities of all sorts it missed our pass mark in Ge, since it lacked over a fifth of the levels and it often mistook the change from one guest to another: 30 levels were 24% of the gap off on average, and mostly too high. The tests of the method as it's run here weren't blind: the calculation, and our rules for which values count, were refined after results on those cases had been seen, though nothing was fitted to them."}, "values": {"host_band_gap_eV": 0.86, "stable_charges": [2, 1, 0], "further_charges_may_be_stable": true, "transition_levels": [{"charges": "+2/+1", "above_valence_band_eV": 0.16, "below_conduction_band_eV": 0.71}, {"charges": "+1/0", "above_valence_band_eV": null, "below_conduction_band_eV": null}], "capture_of_a_carrier": {"check_of_the_relaxation_energy": {"method": "r²SCAN+rVV10 in VASP, on its own structures, corrected for each cell's size", "in_the_first_supercell_at_one_k_point_eV": 0.1, "in_95_atoms_with_four_k_points_eV": 0.12}, "charge_before": 2, "captures": "electron", "zero_phonon_line_eV": 0.71, "relaxation_energy_eV": 0.15, "mean_phonon_energy_meV": 12, "huang_rhys_factor": 12.2, "classical_barrier_to_nonradiative_capture_eV": 0.53, "emission_peak_if_radiative_eV": 0.56, "emission_width_at_300_K_eV": 0.21}}}, "DD-RSH-CAM": {"method": {"name": "DD-RSH-CAM supercell at one k-point, with the atoms relaxed from where r²SCAN+rVV10 left them after a search in PBEsol, and also from where the other hybrid did, and corrected for its size, with r²SCAN+rVV10's changes of energy in a larger supercell of 95 atoms at four k-points", "program": "Our DFT code, after the semilocal runs in VASP 6.6.1, with our own scripts for the search, the relaxations and the size correction", "known_error": "As it's run here, against 9 measured levels of interstitials (all in Si or Ge), this method was 0.23 eV off on average, or 20% of the gap (54% at worst), and mostly too high, where guessing mid-gap is 26% off. Any that it didn't find in the gap (2) count as at its edge. That missed our pass mark, since it lacked over a fifth of the levels. It gave no value for 1 more. For impurities of all sorts it missed our pass mark in Ge, since it lacked over a fifth of the levels and it often mistook the change from one guest to another: 30 levels were 23% of the gap off on average, and mostly too high. The tests of the method as it's run here weren't blind: the calculation, and our rules for which values count, were refined after results on those cases had been seen, though nothing was fitted to them."}, "values": {"host_band_gap_eV": 0.7, "stable_charges": null, "transition_levels": [{"charges": "+2/+1", "above_valence_band_eV": null, "below_conduction_band_eV": null}, {"charges": "+1/0", "above_valence_band_eV": null, "below_conduction_band_eV": null}]}}}, "formation_energy_from_the_elements_in_mid_gap": {"about": "The guest comes from its element at 0 K, and any atom that it replaces returns to its own, so no compound limits their chemical potentials. The Fermi level is in the middle of HSE06's gap, and each method has its own lowest charge there. The elements have r²SCAN's structures and magnetic orders in each method, but for weak moments and moves worth under 0.05 eV, and any change that r²SCAN found in a larger supercell is added in each. Unless it's noted otherwise, the r²SCAN and rev-vdW-DF2 values are VASP's, shifted by our DFT code's difference from it on single points in r²SCAN. The HSE06 value comes from the same code and supercells as its levels, with no dispersion forces. The rev-vdW-DF2 value comes from single points in VASP on r²SCAN's structures and spins, at each charge within 0.5 eV of the lowest in r²SCAN. HSE06's and rev-vdW-DF2's formation energies haven't been checked against measurements. The charge in mid-gap is +1 in r²SCAN+rVV10, 0 in rev-vdW-DF2.", "r²SCAN+rVV10": {"program": "VASP, shifted towards our DFT code", "charge": 1, "energy_eV": 0.89}, "HSE06": {"no_value": "It isn't settled in this method."}, "rev-vdW-DF2": {"program": "VASP, shifted towards our DFT code", "charge": 0, "energy_eV": 0.72}, "agreement": {"on_the_sign": "they agree", "spread_eV": 0.17, "spread_as_percent_of_the_mean_size": 21}}, "explaining_quantities": {"about": "These are for the first supercell, and the charges that came out stable, except those whose energy is only an estimate. Each functional relaxes from the last one's structure, and stops once it's predicted to gain under 8 meV more (16 in r²SCAN, after its first step), so distances may be a few hundredths of an Å off its own minimum, or still the last one's. One k-point can split bonds that should be equal, by as much as 6% for a soft centre in a narrow gap, and so a splitting of that size doesn't show a real distortion. A guest's move off its site may be false too. Orbitals are Kohn–Sham ones at the supercell's one k-point, which misses the band edges, and count from that functional's own valence-band top with no correction for the cell's charge, so they aren't transition levels. The nearest atoms needn't all be bonded.", "host_band_edges_on_r²SCAN+rVV10's_structure_with_the_mean_potentials_aligned": {"r²SCAN+rVV10": {"valence_band_top_eV": 0.0, "conduction_band_bottom_eV": 0.66}, "HSE06": {"valence_band_top_eV": -0.18, "conduction_band_bottom_eV": 0.66}}, "host_static_permittivity_in_r²SCAN_principal_values": [23.5, 102.9, 102.9], "r²SCAN+rVV10": {"moments_and_shares": "within VASP's atomic spheres", "by_charge": {"+2": {"nearest_atoms_Å": {"Te": [2.52, 2.55, 2.56, 2.57]}, "largest_move_of_a_host_atom_Å": 0.19, "the_cell's_moment_μB": 2, "moment_on_the_guest_μB": 1.08, "highest_filled_orbital": {"eV": -0.3, "percent_on_the_guest": 4}, "lowest_empty_orbital": {"eV": 0.07, "percent_on_the_guest": 60}}, "+1": {"nearest_atoms_Å": {"Te": [2.5, 2.55, 2.55, 2.57]}, "largest_move_of_a_host_atom_Å": 0.17, "the_cell's_moment_μB": 1, "moment_on_the_guest_μB": 0.69, "highest_filled_orbital": {"eV": -0.04, "percent_on_the_guest": 60}, "lowest_empty_orbital": {"eV": 0.43, "percent_on_the_guest": 61}}, "0": {"no_atom_moved_in_this_functional": true, "nearest_atoms_Å": {"Te": [2.54, 2.54, 2.59, 2.6], "Bi": [2.9, 3.17]}, "largest_move_of_a_host_atom_Å": 0.21, "the_cell's_moment_μB": 0, "highest_filled_orbital": {"eV": -0.01, "percent_on_the_guest": 48}, "lowest_empty_orbital": {"eV": 1.12, "percent_on_the_guest": 3}}}}, "HSE06": {"moments_and_shares": "Hirshfeld's and Voronoi's, in our DFT code", "by_charge": {"+2": {"nearest_atoms_Å": {"Te": [2.55, 2.6, 2.6, 2.62]}, "largest_move_of_a_host_atom_Å": 0.27, "the_cell's_moment_μB": 2, "moment_on_the_guest_μB": 1.42, "highest_filled_orbital": {"eV": -0.3, "percent_on_the_guest": 1}, "lowest_empty_orbital": {"eV": 0.81, "percent_on_the_guest": 47}}, "+1": {"nearest_atoms_Å": {"Te": [2.55, 2.59, 2.59, 2.6]}, "largest_move_of_a_host_atom_Å": 0.19, "the_cell's_moment_μB": 1, "moment_on_the_guest_μB": 0.92, "highest_filled_orbital": {"eV": -0.28, "percent_on_the_guest": 2}, "lowest_empty_orbital": {"eV": 1.43, "percent_on_the_guest": 2}}}}, "DD-RSH-CAM": {"moments_and_shares": "Hirshfeld's and Voronoi's, in our DFT code", "by_charge": {"+2": {"is_settled": false, "nearest_atoms_Å": {"Te": [2.62, 2.66, 2.67, 2.67]}, "largest_move_of_a_host_atom_Å": 0.39, "the_cell's_moment_μB": 2, "moment_on_the_guest_μB": 1.83, "highest_filled_orbital": {"eV": -0.34, "percent_on_the_guest": 0}, "lowest_empty_orbital": {"eV": 1.22, "percent_on_the_guest": 6}}}}}, "structure": {"host": {"relaxed_in": "r²SCAN+rVV10", "relaxed_by": "our DFT code", "cell": {"a": 4.395, "c": 31.38}, "sites": [["Bi", "6c", 0, 0, 0.3984], ["Te", "3a", 0, 0, 0], ["Te", "6c", 0, 0, 0.2137]], "starting_structure": "a measured one from the Crystallography Open Database"}, "defect_in_r²SCAN+rVV10": {"supercell_vectors_Å": [[-10.987, 3.806, 0.0], [-2.197, 6.344, -10.46], [-2.197, -8.881, -10.46]], "the_16_nearest_atoms_from_the_guest_by_charge_Å": {"+2": [["Te", -0.01, -0.01, 2.52], ["Te", 2.21, 1.17, -0.47], ["Te", -2.25, 1.14, -0.44], ["Te", -0.09, -2.53, -0.41], ["Bi", -0.04, 2.5, -2.23], ["Bi", 2.13, -1.4, -2.26], ["Bi", -2.28, -1.34, -2.27], ["Te", -0.03, -0.03, -4.29], ["Bi", 2.27, -1.39, 4.11], ["Bi", -0.01, 2.65, 4.12], ["Bi", -2.31, -1.35, 4.14], ["Te", 2.2, -3.81, 2.34], ["Te", -2.2, 3.82, 2.35], ["Te", -4.4, 0.01, 2.37], ["Te", 4.4, 0.0, 2.37], ["Te", -2.22, -3.81, 2.37]], "+1": [["Te", 0.01, 0.0, 2.5], ["Te", 2.2, 1.21, -0.43], ["Te", -0.05, -2.53, -0.36], ["Te", -2.23, 1.2, -0.42], ["Bi", 0.0, 2.51, -2.2], ["Bi", 2.17, -1.33, -2.19], ["Bi", -2.22, -1.3, -2.2], ["Te", -0.01, -0.01, -4.26], ["Bi", 2.26, -1.36, 4.13], ["Bi", 0.0, 2.64, 4.14], ["Bi", -2.26, -1.31, 4.18], ["Te", -2.19, -3.77, 2.4], ["Te", -4.38, 0.02, 2.41], ["Te", 2.23, -3.79, 2.38], ["Te", -2.17, 3.85, 2.38], ["Te", 0.0, 5.01, -0.44]], "0": [["Te", 2.11, 1.41, -0.09], ["Te", -0.16, -2.54, -0.04], ["Te", -0.09, 0.11, 2.59], ["Te", -2.25, 1.29, -0.14], ["Bi", 1.99, -1.12, -1.79], ["Bi", -2.25, -1.19, -1.9], ["Bi", -0.08, 2.6, -1.92], ["Te", -0.09, 0.11, -4.01], ["Te", 4.27, -2.47, -0.18], ["Bi", 2.13, -1.18, 4.34], ["Te", 2.13, -3.67, 2.63], ["Te", -2.28, -3.67, 2.66], ["Te", 4.34, 0.16, 2.66], ["Bi", -0.07, 2.68, 4.33], ["Bi", -2.31, -1.18, 4.42], ["Te", -0.1, 5.13, -0.2]]}}}, "notes": {"on all the methods": ["Charges from +4 to −2 were calculated, in a supercell of 50 atoms whose images lie 11.6 Å apart. There, at one mean-value k-point, away from Γ, VASP relaxed 154 defect structures with PBEsol, and then, with r²SCAN+rVV10, the best at each charge that the defect held. A relaxation stops, often at its first step in the second functional, once it is predicted to gain under 4 meV more in the first or 8 meV in the second (16 after its first step), and that gain is counted. One that runs out of steps may have up to 50 meV left. The size correction (after Kumagai and Oba) uses a static permittivity of 23 to 103 by axis. Of the structures in PBEsol, 96 began from random places, at charges of +2, +1, 0 and −1, and twelve of these came to no usable end. An earlier best structure at each such charge was also relaxed further in PBEsol, towards a tolerance of 0.2 meV. Where PBEsol left other forms near the best there, the lowest few were relaxed in r²SCAN+rVV10 too. Last, six in PBEsol began from the best structure of a nearby charge. That stage found no clearly lower state that is counted. Since the first supercell's size can decide between close structures, four more of them, at charges of +2, +1 and 0, were relaxed in r²SCAN+rVV10 in a larger one too. No clearly lower state came of that.", "Only its likeliest places and some random ones were calculated, so a lower one may have been missed.", "A guest that takes a host atom's site, and leaves that atom between the others, can count as this defect too, but the search often misses such forms. The values aren't compared with those of the two as separate defects, which may cost less.", "Only the nearest neighbours are listed, so longer bonds may be left out.", "Every value leaves out spin–orbit coupling, which in r²SCAN+rVV10 narrows the host's gap by 0.60 eV (88%).", "The host was relaxed with its symmetry kept. On a coarser k-mesh that both codes took, VASP's gap with the supercell's PAW files differs from our DFT code's in HSE06 by −0.060 eV (−7.1%), and in DD-RSH-CAM by −0.023 eV (−3.4%). The conduction-band bottom is set by our DFT code's gap, so depths below it from VASP's cells would change by as much against VASP's own.", "DD-RSH-CAM's share of exact exchange comes from the electronic permittivity in r²SCAN, and wasn't made self-consistent. Fitted to the screening in the random-phase approximation on r²SCAN's bands, its inverse range is 1.16 Å⁻¹.", "Spin–orbit coupling closes the host's gap in r²SCAN, or nearly does, and may invert its bands, so that gap's change may understate how far the edges move.", "The search can still miss a lower structure. In 91 settled defects of a random sample, twelve further random starting structures at each charge that they held lowered the least energy at some Fermi level by over 0.1 eV in 11, in r²SCAN's first supercell. The median of those falls was 0.4 eV (17% of the gap), and the largest 1.9 eV. Counting unstable charges too, 27 of 424 states fell by over 0.1 eV. This record's search had one more round than was tested there, and how often that still misses a structure wasn't measured.", "To scale any error here, 0.1 eV is 12% of this crystal's gap in HSE06. The tests and other runs of ours that the methods' notes cite mostly used earlier builds of the programs."], "on r²SCAN+rVV10": ["Aligned by the mean electrostatic potential, HSE06's valence-band top lies 0.18 eV below r²SCAN+rVV10's, and its conduction-band bottom level with r²SCAN+rVV10's, whose gap is 0.66 eV with the supercell's settings. Unless it is said below, a deep level stays put while those edges move, so its depth changes by that edge's shift.", "With r²SCAN+rVV10, VASP also relaxed the states that are stable or nearly so in a larger supercell, of 95 atoms whose images lie 15.2 Å apart, and corrected them likewise. That changed their energies by 0.00 eV at +2, +0.03 eV at +1 and +0.07 eV at 0. In that cell they and the perfect crystal were last relaxed with four k-points in place of one, which by itself changed their energies by up to 0.03 eV. The results include those changes, while the structures and the relaxation that follows a capture are the first cell's. Any other charge takes the change of the nearest one that was repeated. Counting from the valence-band top, the first cell alone gave (+2/+1) at 0.18 eV; (+1/0) at 0.41 eV.", "No negative state was found to be stable in the gap (though the crossing (0/−1) lies only 0.40 eV inside the conduction band).", "At a charge of +2, with two unpaired electrons and 65% of the atoms' spin on one Ni, it has 4 Te at 2.52 to 2.57 Å. At a charge of +1, with one unpaired electron and 69% of the atoms' spin on one Ni, it has 4 Te at 2.50 to 2.57 Å. At a charge of 0, it has 4 Te at 2.54 to 2.60 Å and 1 Bi at 2.90 Å.", "From its element at 0 K, whatever else that would form, it costs 0.04 eV less.", "At a charge of 0 the defect can capture a hole from the valence-band top, which frees 0.44 eV. The atoms then move, by 5.7 amu^½ Å in mass-weighted distance, and give 0.26 eV to phonons, so the emission peaks at 0.19 eV. Of that relaxation, 0.06 eV is the correction for the cell's size, mostly for the ions' polarisation beyond it. The motion and its forces are only those within the cell. By the forces that set off that motion, the phonons' mean energy is 9 meV, and so the Huang–Rhys factor is 29. That makes the band 0.11 eV wide at half its height in the cold, and 0.27 eV at 300 K. The two states' parabolas cross 0.03 eV up, which is the classical barrier to capture without light. Any error in HSE06's gap passes into these energies. Stiff modes rule the phonons' mean energy, so the Huang–Rhys factor is a lower bound. This isn't the light of a transition within Ni's own d or f shells, which wasn't calculated. By these energies so much of what the capture frees goes to phonons that it would hardly give light, so its peak and width are only for information. In our tests of an earlier version of this method in GaN, emission peaks were 0.15 to 0.9 eV too low, or 4 to 26% of its gap.", "Where Ni has a partly filled d or f shell, its levels are less sure, since r²SCAN misplaces such a shell. That near the valence-band top, and at so high a charge, (+2/+1) may not lie in the gap at all, given the error of the correction for the cell's size.", "At a charge of −1 and −2, where it isn't stable, the last carriers may be the band's own, which only so small a cell holds near the defect. The charge +1 is stable by only 0.12 eV, which is within this method's error, so it may not be stable at all.", "The chemical potentials rest on energies at 0 K in r²SCAN+rVV10, by our DFT code, of the elements, the host and any competing phases, each relaxed within its symmetry and searched for lower magnetic states in small cells. Those phases were picked from lists of known and predicted crystals by earlier calculations and learned potentials' estimates, so one may have been missed. Unmeasured cells that seem to be only the host with a little of the guest weren't counted.", "The potentials depend on a compound of which our lists have no measured structure. If it isn't really so stable, the defect would usually cost less."], "on HSE06": ["Our DFT code then relaxed the perfect cell and six of the defect's structures in HSE06, on the same lattice but without dispersion forces. The perfect cell's atoms moved by up to 0.03 Å, which gained 0.03 eV, and the defect's structures were given the same moves beforehand. The valence-band top and the gap of 0.86 eV are HSE06's by our DFT code for the crystal's own cell, whose atoms were relaxed likewise, but on a k-mesh and with its symmetry kept. That widened the gap by 0.02 eV.", "At each structure's end our DFT code searched for a lower electronic state, with the net spin free. The atoms were held in that search, so it can miss a state that is lower only once they have moved. For the states that count it found none more than 0.03 eV lower.", "With r²SCAN+rVV10, VASP also relaxed the states that are stable or nearly so in a larger supercell, of 95 atoms whose images lie 15.2 Å apart, and corrected them likewise. That changed their energies by 0.00 eV at +2, +0.03 eV at +1 and +0.07 eV at 0. In that cell they and the perfect crystal were last relaxed with four k-points in place of one, which by itself changed their energies by up to 0.03 eV. HSE06 wasn't run in that cell, and its energies at those charges are given the same changes. Any other charge takes the change of the nearest one that was repeated.", "As the Fermi level rises through the gap, the defect's charge goes from +2 to +1, then 0. (+2/+1) lies 0.16 eV above the valence-band top and 0.71 eV below the conduction-band bottom. (+1/0) isn't settled: at a charge of 0, a further electron may well be held like the one before it, but this method can't show by how much. It isn't known whether the defect can turn negative.", "Counting from the valence-band top, the study from r²SCAN+rVV10's energies, in HSE06's gap of 0.84 eV on r²SCAN's structure, has (+2/+1) at 0.21 eV; (+1/0) at 0.44 eV.", "At a charge of +2, with two unpaired electrons and 71% of the atoms' spin on one Ni, it has 4 Te at 2.55 to 2.62 Å. At a charge of +1, with one unpaired electron and 87% of the atoms' spin on one Ni, it has 4 Te at 2.55 to 2.60 Å.", "The defect's own relaxation in HSE06 gained 0.06 eV at +2, 0.05 eV at +1, 0.02 eV at 0, 0.02 eV at −1 and 0.21 eV at −2.", "At a charge of +2 the defect can capture an electron from the conduction-band bottom, which frees 0.71 eV. The atoms then move, by 4.1 amu^½ Å in mass-weighted distance, and give 0.15 eV to phonons, so the emission peaks at 0.56 eV. Of that relaxation, 0.04 eV is the correction for the cell's size, mostly for the ions' polarisation beyond it. The motion and its forces are only those within the cell. By the forces that set off that motion, the phonons' mean energy is 12 meV, and so the Huang–Rhys factor is 12. That makes the band 0.10 eV wide at half its height in the cold, and 0.21 eV at 300 K. The two states' parabolas cross 0.53 eV up, which is the classical barrier to capture without light. Any error in HSE06's gap passes into these energies. Stiff modes rule the phonons' mean energy, so the Huang–Rhys factor is a lower bound. This isn't the light of a transition within Ni's own d or f shells, which wasn't calculated. This hybrid's light, as it's calculated here, wasn't checked against measurement.", "Where Ni has a partly filled d or f shell, its levels are less sure, since its starting structures and spins come from semilocal functionals, and a hybrid too can misplace such a shell. That near the valence-band top, and at so high a charge, (+2/+1) may not lie in the gap at all, given the error of the correction for the cell's size.", "These further numbers aren't settled. By HSE06's own states, at +2, +1, 0, −1 and −2, (+1/0) lies 0.12 eV inside the conduction band."], "on DD-RSH-CAM": ["Our DFT code then relaxed the perfect cell and seven of the defect's structures in DD-RSH-CAM, on the same lattice but without dispersion forces. The perfect cell's atoms hardly moved. The valence-band top and the gap of 0.70 eV are DD-RSH-CAM's by our DFT code for the crystal's own cell, whose atoms were relaxed likewise, but on a k-mesh and with its symmetry kept. That hardly changed the gap. DD-RSH-CAM's share of exact exchange falls from 100% at short range to 4% at long range, which is the inverse of the crystal's electronic permittivity, and is half way between at 0.4 Å.", "At each structure's end our DFT code searched for a lower electronic state, with the net spin free. The atoms were held in that search, so it can miss a state that is lower only once they have moved. At a charge of 0 the state that counts is that search's, with two unpaired electrons, and lies 0.90 eV below the state with no net spin from which the search began, which is part of its gain on relaxing. At a charge of −2 the state that counts is that search's, with opposed moments and no net spin, and lies 0.81 eV below the state with no net spin from which the search began, which is part of its gain on relaxing.", "At a charge of 0 the defect was also relaxed from the structure and spin that it has in HSE06, which gave no clearly lower state that it holds tightly.", "With r²SCAN+rVV10, VASP also relaxed the states that are stable or nearly so in a larger supercell, of 95 atoms whose images lie 15.2 Å apart, and corrected them likewise. That changed their energies by 0.00 eV at +2, +0.03 eV at +1 and +0.07 eV at 0. In that cell they and the perfect crystal were last relaxed with four k-points in place of one, which by itself changed their energies by up to 0.03 eV. DD-RSH-CAM wasn't run in that cell, and its energies at those charges are given the same changes. Any other charge takes the change of the nearest one that was repeated.", "As the Fermi level rises through the gap, the defect's charge seems to go from +2 to +1, then 0. (+2/+1) isn't settled: at a charge of +1, a further electron may well be held like the one before it, but this method can't show by how much. (+1/0) isn't settled: at a charge of +1, a further electron may well be held like the one before it, but this method can't show by how much. It isn't known whether the defect can turn negative.", "Counting from the valence-band top, the study from r²SCAN+rVV10's energies, in HSE06's gap of 0.8 eV, has (+2/+1) at 0.21 eV; (+1/0) at 0.44 eV. That puts (+2/+1) 0.64 eV and (+1/0) 0.40 eV below HSE06's conduction-band bottom.", "At a charge of +2, with two unpaired electrons and 92% of the atoms' spin on one Ni, it has 4 Te at 2.62 to 2.67 Å.", "The defect's own relaxation in DD-RSH-CAM gained 0.27 eV at +2, 0.16 eV at +1, 1.29 eV at 0, 0.39 eV at −1 and 1.09 eV at −2.", "Where Ni has a partly filled d or f shell, its levels are less sure, since its starting structures and spins come from semilocal functionals, and a hybrid too can misplace such a shell.", "These further numbers aren't settled. By DD-RSH-CAM's own states, at +2, +1, 0, −1 and −2, (+2/+1) lies 0.16 eV inside the conduction band, and (+1/0) lies 0.39 eV inside the conduction band. The energy of so spread an electron depends on the cell. At its one k-point, the perfect crystal's lowest empty level lies 0.57 eV above the conduction-band bottom, and the electron gains up to 0.07 eV by exchange with itself."]}, "run_times": ["HSE06 single point, with a search for lower states, in our DFT code, 2 runs (50 to 51 atoms): 492 to 1,115 s each on 8 vCPUs (AMD EPYC, Intel Xeon).", "HSE06 relaxation, with a search for lower states, in our DFT code, 8 runs (50 to 51 atoms): 384 to 4,956 s each on 8 vCPUs (AMD EPYC, Intel Xeon).", "HSE06 band edges of the host in our DFT code, 2 runs (5 atoms): 12 to 23 s each on 16 vCPUs (AMD EPYC, Intel Xeon).", "HSE06 relaxation of the host's own cell in our DFT code (5 atoms): 56 s on 8 vCPUs (Intel Xeon).", "DD-RSH-CAM single point, with a search for lower states, in our DFT code (50 atoms): 579 s on 8 vCPUs (Intel Xeon).", "DD-RSH-CAM relaxation, with a search for lower states, in our DFT code, 9 runs (50 to 51 atoms): 266 to 20,497 s each on 8 vCPUs (AMD EPYC, Intel Xeon).", "DD-RSH-CAM band edges of the host in our DFT code (5 atoms): 26 s on 16 vCPUs (Intel Xeon).", "DD-RSH-CAM relaxation of the host's own cell in our DFT code (5 atoms): 15 s on 8 vCPUs (AMD EPYC).", "HSE06 single point of a reference in our DFT code (1 atoms): 94 s on 8 vCPUs (AMD EPYC).", "r²SCAN+rVV10 single point, with a search for lower states, in our DFT code, 4 runs (50 to 51 atoms): 140 to 298 s each on 8 vCPUs (Intel Xeon).", "r²SCAN+rVV10 single point of a reference in our DFT code (1 atoms): 5 s on 8 vCPUs (AMD EPYC).", "G₀W₀ of the host in our DFT code (5 atoms): 39 s on 16 vCPUs (AMD EPYC).", "G₀W₀ of a doped supercell in our DFT code (51 atoms): 161 s on 16 vCPUs (Intel Xeon)."]}